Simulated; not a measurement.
{"material": "amorphous SiO₂/largely crystalline HfO₂ with an oxide layer of 50% Tm and 50% Zr", "family": "dipole layers between amorphous silica and largely crystalline hafnia", "design": {"dopant": "Tm", "codopant": "Zr", "share": 50}, "added_cations_1e14_per_cm2": {"Tm": 3.63, "Zr": 3.63}, "method": "Learned potentials made this structure. NEP89 quenched the two films, and PET-MAD relaxed them, and then, with every mass set to 25 u, melted the middle of the stack at 5000 K, held it at 3200 K for 4.5 ps, cooled it to 1400 K in 9 ps and then to 100 K, and relaxed it. r²SCAN in our DFT code at 500 eV (PAW, Γ point, dipole correction) then relaxed it for up to 12 steps, towards 0.12 eV/Å. Atoms tagged 0 stayed where the potentials put them, and those tagged 2 moved as one body. The undoped stacks' and crystalline oxides' values were calculated beforehand in our DFT code, with the same PAW files. A threshold shift is the vacuum step of a blank, which is the same stack with a layer of HfO₂, less this stack's. The learned potential is poor for open 4f shells, so it melted Lu in place of Tm, and only the DFT relaxation tells the two apart. There Tm is trivalent, with its 4f electrons held in the core, so their levels are left out of the gap.", "check_against_measurements": "This method missed its check: for six elements, differences between mean shifts were 0.32 V off, where 0.25 was allowed and predicting no change gives 0.44. That supports a large change's direction, and not its size. The other quantities are unchecked. No measured shift was compared for Tm. No measured shift was compared for Zr.", "limits": "There is no silicon channel, gate metal or fixed charge, and the layer was put at the interface by hand. The potentials have no explicit long-range electrostatics. PET-MAD's energies favour large dipoles more than r²SCAN's do, so it probably exaggerates differences between layers. The slab's free faces can set its gap. The melt's height is fixed by an assumed volume for each oxide, which the added thickness mostly repeats.", "note": "This is one small glass. Its step scatters from glass to glass by 0.6 to 1.2 V, depending on the layer, so only the mean of many is a prediction. A state's shares are as our DFT code divides it among the atoms, and another division would give other shares.", "caution": "Some of these results are doubtful; see the notes after them.", "zero_of_the_shifts": "The blank only adds HfO₂ to HfO₂, which should shift nothing, yet its vacuum step lies 0.26 ± 0.05 V from that of the stack with no layer, for an unknown cause. So the zero of these shifts is unsure by about that much, and those from the blank were mostly more negative than the measured ones. This layer's mean shift is negative from the blank and positive from the stack with no layer, so the calculation doesn't show which way it moves a threshold.", "threshold_shift_of_all_cells_V": {"mean": -0.135, "standard_error": 0.071, "cells": 128, "mean_from_the_stack_with_no_layer": 0.13}, "r2SCAN": {"vacuum_step_hafnia_less_silica_eV": -1.607, "slab_gap_eV": 4.314, "highest_filled_state_shares": {"O": 0.94, "Si": 0.0, "Hf": 0.04, "Tm": 0.01, "Zr": 0.0}, "lowest_empty_state_shares": {"O": 0.4, "Si": 0.0, "Hf": 0.6, "Tm": 0.0, "Zr": 0.0}, "threshold_shift_V": 0.242, "largest_force_left_eV_per_angstrom": 0.216, "dopants": {"Tm": {"effective_coordination_number": 5.46, "oxygen_bond_angstrom": 2.208, "share_of_its_oxygens_on_Si": 0.42, "share_of_its_oxygens_on_Hf": 0.47}, "Zr": {"effective_coordination_number": 5.2, "oxygen_bond_angstrom": 2.073, "share_of_its_oxygens_on_Si": 0.38, "share_of_its_oxygens_on_Hf": 0.5}}, "Si_O_Si_bridges": 41, "oxygens_on_one_Si": 14, "O_O_bonds": 0}, "structure_from_the_learned_potentials": {"cell_angstrom": [10.5, 10.5, 29.0], "elements": "O O O O O Si Si O Si Si Si Si O O O O O O Si O O O Si O Si Si O Si Si O O O O O O Si O O O O Si O O O O Si Si Si O O O Si Si Si O O O O O O O Si O O O Si O O Si Si O O Hf O O O Hf Hf O O O O Hf O O Hf O O Hf O Hf O O O Hf O O O O O Hf Hf O O O O O O O Hf O O O O O O O Hf Hf Hf Hf O O O O O Hf O O Hf Hf O O Hf Hf O O Hf Hf O Hf Hf O O Tm O O O O Zr Tm O O O Zr Tm O O Zr Zr O Tm O O O O", "tags": "0001110111010010110000111011001110100011000101001010110000100111100011111221121121211121112222111222211222222112111211222111222222121121121112211111111111111111111111", "positions_angstrom": [[0.65, 7.372, 8.66], [7.923, 1.244, 8.889], [8.606, 9.774, 5.876], [1.896, 5.226, 13.583], [2.907, 10.374, 10.846], [7.695, 6.722, 10.101], [7.054, 9.508, 6.318], [6.368, 7.223, 10.911], [7.872, 2.83, 9.22], [5.37, 6.559, 12.012], [3.577, 5.791, 7.251], [3.299, 8.414, 13.547], [9.646, 9.429, 8.183], [1.666, 3.479, 5.324], [8.9, 7.805, 10.157], [0.365, 2.667, 7.422], [10.415, 4.546, 11.938], [0.612, 9.111, 10.482], [6.63, 6.561, 7.054], [2.725, 1.775, 6.945], [2.504, 6.864, 6.652], [7.392, 6.573, 8.498], [7.069, 0.511, 15.63], [3.619, 2.32, 9.99], [6.524, 5.313, 14.686], [6.426, 0.661, 8.626], [5.629, 0.678, 10.045], [8.926, 4.079, 11.517], [10.016, 9.482, 6.615], [9.395, 3.806, 5.551], [9.059, 3.101, 10.243], [8.144, 5.383, 10.888], [4.562, 7.652, 12.875], [0.58, 0.2, 6.432], [5.477, 4.067, 14.906], [1.262, 1.297, 7.435], [8.175, 3.65, 7.864], [7.003, 2.709, 5.625], [6.362, 3.128, 9.897], [4.246, 5.688, 11.087], [0.353, 3.848, 6.275], [1.536, 0.612, 8.864], [5.041, 6.431, 7.342], [4.933, 2.54, 12.14], [3.737, 4.37, 6.505], [2.162, 8.947, 10.908], [5.783, 1.675, 5.934], [3.136, 2.977, 5.94], [8.218, 3.253, 12.708], [4.432, 2.27, 5.207], [3.656, 9.923, 13.996], [7.929, 3.869, 6.277], [2.965, 6.246, 10.153], [2.313, 1.238, 10.185], [6.676, 9.743, 7.891], [6.801, 7.912, 6.149], [5.627, 1.62, 7.568], [6.175, 0.134, 5.492], [3.016, 7.858, 10.012], [0.434, 5.36, 6.892], [0.163, 8.031, 6.199], [10.154, 8.448, 9.374], [1.391, 2.119, 11.124], [6.21, 5.703, 13.099], [2.134, 8.388, 12.417], [0.928, 6.899, 7.105], [2.892, 5.455, 8.682], [7.207, 5.324, 6.167], [5.184, 2.176, 10.574], [0.755, 5.802, 12.562], [1.715, 5.842, 11.122], [1.656, 1.656, 18.089], [8.843, 10.251, 19.736], [1.628, 0.165, 21.78], [10.373, 8.27, 23.79], [9.459, 8.558, 16.153], [6.835, 7.876, 17.537], [3.376, 1.582, 22.264], [1.151, 0.433, 15.138], [10.377, 1.378, 20.126], [6.877, 0.212, 23.735], [3.51, 6.584, 20.198], [10.374, 6.83, 22.267], [5.242, 3.804, 17.975], [2.427, 3.875, 16.58], [8.487, 5.269, 19.576], [5.124, 7.945, 21.977], [5.009, 1.281, 18.162], [1.597, 0.11, 19.532], [7.139, 1.94, 16.463], [5.125, 9.418, 23.365], [8.636, 5.416, 21.781], [3.375, 0.212, 23.736], [8.622, 7.942, 21.979], [3.479, 2.693, 18.041], [3.332, 1.398, 20.102], [8.271, 8.724, 18.707], [6.871, 8.271, 23.793], [5.124, 2.696, 21.973], [6.876, 5.461, 23.736], [5.125, 4.168, 23.364], [1.69, 5.473, 19.691], [5.654, 8.843, 19.001], [10.378, 5.461, 23.74], [3.375, 5.463, 23.738], [3.376, 8.272, 23.791], [8.636, 0.165, 21.781], [1.627, 5.415, 21.781], [10.377, 0.21, 23.738], [10.241, 2.531, 18.352], [8.512, 3.547, 18.298], [8.625, 2.694, 21.978], [1.274, 9.598, 17.449], [9.199, 0.697, 17.989], [10.316, 6.533, 20.04], [1.624, 7.943, 21.98], [6.792, 3.952, 19.959], [3.743, 7.847, 18.513], [3.373, 6.833, 22.266], [6.872, 6.832, 22.267], [1.625, 9.418, 23.366], [0.14, 6.128, 16.297], [6.732, 6.693, 15.56], [5.209, 6.518, 18.039], [5.13, 0.169, 21.78], [10.377, 3.021, 23.788], [8.625, 9.416, 23.366], [6.873, 3.022, 23.789], [1.628, 2.693, 21.976], [1.627, 4.167, 23.365], [4.986, 0.053, 19.711], [3.377, 3.021, 23.79], [6.878, 6.455, 20.16], [5.214, 5.195, 19.616], [6.874, 1.584, 22.265], [2.014, 6.735, 18.065], [0.095, 9.283, 19.78], [8.628, 4.167, 23.365], [6.734, 2.53, 18.385], [6.941, 1.041, 19.952], [4.775, 2.326, 14.238], [10.376, 1.58, 22.264], [5.126, 5.418, 21.779], [3.205, 9.393, 19.695], [9.128, 6.71, 15.07], [3.562, 1.54, 15.924], [4.105, 8.905, 16.91], [10.2, 2.399, 16.331], [6.045, 0.84, 14.425], [8.851, 2.797, 14.584], [10.289, 7.681, 18.07], [8.066, 4.716, 14.891], [10.252, 6.815, 13.263], [6.876, 9.632, 16.423], [10.082, 10.412, 16.282], [2.06, 5.912, 15.76], [0.269, 4.161, 19.322], [8.351, 6.39, 17.905], [2.925, 10.014, 15.86], [1.569, 2.465, 15.307], [3.224, 4.149, 19.442], [2.514, 3.615, 11.942], [2.665, 7.817, 14.921], [0.151, 3.001, 13.987], [2.86, 2.658, 13.719], [8.594, 0.631, 14.925]]}, "structure_after_r2SCAN": {"cell_angstrom": [10.5, 10.5, 29.0], "elements": "O O O O O Si Si O Si Si Si Si O O O O O O Si O O O Si O Si Si O Si Si O O O O O O Si O O O O Si O O O O Si Si Si O O O Si Si Si O O O O O O O Si O O O Si O O Si Si O O Hf O O O Hf Hf O O O O Hf O O Hf O O Hf O Hf O O O Hf O O O O O Hf Hf O O O O O O O Hf O O O O O O O Hf Hf Hf Hf O O O O O Hf O O Hf Hf O O Hf Hf O O Hf Hf O Hf Hf O O Tm O O O O Zr Tm O O O Zr Tm O O Zr Zr O Tm O O O O", "tags": "0001110111010010110000111011001110100011000101001010110000100111100011111221121121211121112222111222211222222112111211222111222222121121121112211111111111111111111111", "positions_angstrom": [[0.65, 7.372, 8.66], [7.923, 1.244, 8.889], [8.606, 9.774, 5.876], [1.723, 5.512, 13.584], [2.973, 10.334, 10.803], [7.683, 6.808, 10.073], [7.054, 9.508, 6.318], [6.388, 7.391, 10.855], [7.862, 2.832, 9.208], [5.433, 6.655, 11.943], [3.577, 5.791, 7.251], [3.401, 8.529, 13.447], [9.646, 9.429, 8.183], [1.666, 3.479, 5.324], [8.929, 7.825, 10.156], [0.365, 2.667, 7.422], [10.301, 4.788, 11.941], [0.642, 9.111, 10.475], [6.63, 6.561, 7.054], [2.725, 1.775, 6.945], [2.504, 6.864, 6.652], [7.392, 6.573, 8.498], [7.295, 0.67, 15.489], [3.609, 2.284, 10.071], [6.718, 5.433, 14.558], [6.426, 0.661, 8.626], [5.623, 0.644, 10.022], [8.854, 4.194, 11.472], [10.016, 9.482, 6.615], [9.395, 3.806, 5.551], [9.049, 3.2, 10.223], [8.03, 5.44, 10.857], [4.665, 7.734, 12.852], [0.58, 0.2, 6.432], [5.69, 4.192, 14.83], [1.262, 1.297, 7.435], [8.175, 3.65, 7.864], [7.003, 2.709, 5.625], [6.342, 3.116, 9.834], [4.314, 5.8, 11.05], [0.353, 3.848, 6.275], [1.536, 0.612, 8.864], [5.041, 6.431, 7.342], [5.252, 2.41, 12.124], [3.737, 4.37, 6.505], [2.199, 8.932, 10.85], [5.783, 1.675, 5.934], [3.136, 2.977, 5.94], [8.263, 3.296, 12.672], [4.432, 2.27, 5.207], [3.739, 10.063, 13.792], [7.929, 3.869, 6.277], [3.009, 6.246, 10.14], [2.336, 1.194, 10.188], [6.676, 9.743, 7.891], [6.801, 7.912, 6.149], [5.627, 1.62, 7.568], [6.175, 0.134, 5.492], [3.023, 7.854, 9.938], [0.434, 5.36, 6.892], [0.163, 8.031, 6.199], [10.174, 8.463, 9.368], [1.256, 1.898, 11.098], [6.328, 5.804, 12.993], [2.201, 8.36, 12.364], [0.928, 6.899, 7.105], [2.892, 5.455, 8.682], [7.207, 5.324, 6.167], [5.198, 2.141, 10.556], [0.712, 6.112, 12.463], [1.707, 5.876, 11.071], [1.921, 1.785, 17.838], [9.135, 10.417, 19.514], [1.943, 0.317, 21.541], [10.688, 8.422, 23.552], [9.706, 8.7, 15.989], [7.121, 8.022, 17.401], [3.69, 1.734, 22.025], [1.369, 0.576, 14.987], [10.677, 1.535, 19.897], [7.192, 0.364, 23.496], [3.814, 6.749, 19.969], [10.688, 6.982, 22.028], [5.521, 3.947, 17.786], [2.649, 4.02, 16.494], [8.792, 5.437, 19.343], [5.439, 8.097, 21.738], [5.349, 1.428, 17.914], [1.877, 0.24, 19.291], [7.482, 2.16, 16.229], [5.44, 9.57, 23.126], [8.951, 5.568, 21.542], [3.69, 0.364, 23.498], [8.937, 8.094, 21.74], [3.775, 2.814, 17.89], [3.639, 1.575, 19.826], [8.58, 8.862, 18.546], [7.186, 8.423, 23.554], [5.439, 2.848, 21.734], [7.191, 5.613, 23.497], [5.44, 4.32, 23.125], [2.005, 5.612, 19.468], [5.944, 8.974, 18.846], [10.693, 5.613, 23.502], [3.69, 5.615, 23.499], [3.691, 8.424, 23.552], [8.951, 0.317, 21.542], [1.942, 5.567, 21.542], [10.692, 0.362, 23.499], [10.547, 2.704, 18.152], [8.825, 3.72, 18.1], [8.94, 2.845, 21.739], [1.546, 9.711, 17.273], [9.486, 0.869, 17.766], [10.623, 6.678, 19.802], [1.939, 8.095, 21.741], [7.097, 4.116, 19.736], [4.027, 8.014, 18.294], [3.688, 6.984, 22.027], [7.187, 6.984, 22.028], [1.94, 9.57, 23.127], [0.358, 6.286, 16.183], [6.946, 6.823, 15.411], [5.477, 6.676, 17.824], [5.445, 0.321, 21.541], [10.692, 3.173, 23.549], [8.94, 9.568, 23.127], [7.188, 3.174, 23.551], [1.943, 2.845, 21.738], [1.942, 4.319, 23.126], [5.297, 0.21, 19.47], [3.692, 3.173, 23.551], [7.184, 6.623, 19.905], [5.502, 5.348, 19.389], [7.189, 1.735, 22.026], [2.312, 6.893, 17.856], [0.383, 9.445, 19.591], [8.943, 4.319, 23.126], [7.042, 2.708, 18.177], [7.252, 1.207, 19.727], [4.983, 2.475, 14.076], [10.691, 1.732, 22.025], [5.441, 5.57, 21.54], [3.508, 9.566, 19.476], [9.285, 6.848, 14.981], [3.76, 1.676, 15.772], [4.438, 9.129, 16.737], [10.443, 2.639, 16.123], [6.166, 0.915, 14.393], [9.063, 2.917, 14.473], [10.606, 7.85, 17.879], [8.271, 4.836, 14.747], [10.179, 7.144, 13.053], [7.209, 9.822, 16.342], [10.281, 10.54, 16.057], [2.272, 6.044, 15.65], [0.592, 4.287, 19.159], [8.629, 6.542, 17.66], [3.145, 10.131, 15.709], [1.84, 2.58, 15.226], [3.536, 4.301, 19.266], [1.755, 3.577, 12.114], [2.833, 8.006, 14.881], [0.418, 2.995, 13.734], [3.076, 3.014, 13.657], [8.808, 0.772, 14.727]]}, "notes_on_the_results": {"known_limit": "Where our DFT code holds a lanthanide's 4f shell in the core, it uses pslibrary's PAW files with an added f projector. That projector was set by agreement with VASP, so a repeat in VASP isn't wholly independent. "}, "run_times": ["melt and quench of 2 cells with the learned potential PET-MAD, 64 runs (166 atoms): 2,627 to 6,850 s each on 4 vCPUs (AMD EPYC, Intel Xeon).", "r²SCAN relaxation in our DFT code, 128 runs (166 atoms): 137 to 1,995 s each on 16 vCPUs (AMD EPYC, Intel Xeon).", "HSE06 single point in our DFT code, 4 runs (166 atoms): 693 to 1,357 s each on 16 vCPUs (AMD EPYC, Intel Xeon)."]}